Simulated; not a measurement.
{"formula": "Sc4Ir5Al", "space_group": "P4/mmm", "property": "relaxed structure and formation energy", "method": {"name": "r²SCAN", "program": "our DFT code", "known_error": "On alloys and other crystals with few anions or none in our tests, it missed measured formation enthalpies by 0.05 eV per atom and volumes by 1.5% on average. Its competing phases and elements may have used any of our builds. Put on one zero, their energies agreed within 0.13 meV per atom in nine of ten, but about one magnetic run in fifty ended in another state."}, "notes": ["A learned potential took the relaxation's first steps, and DFT finished it. No distortion of lower symmetry was looked for, except any that an order of spins or orbitals brings, so the crystal may be unstable against one.", "The values with spin–orbit coupling rest on a further run, with no atom moved. All the others leave it out. In our tests on six compounds, our DFT code and VASP differed by 0.01 eV per atom on average in the coupling's effect on the formation energy.", "The hull is built from a list of measured and predicted phases of these elements, in the same method. Most of those were relaxed by a learned potential and then loosely by DFT, which in a few left the potential's cell as it was.", "In our tests the cohesive energies of 22 transition metals missed by 0.4 eV per atom on average, and a compound carries its elements' errors in proportion.", "The states at the Fermi level are averaged over about 0.1 eV.", "A label such as Sc1 counts that element's sites, in the structure's order.", "The formation energy is relative to hcp Sc (ferromagnetic in r²SCAN, unlike the real metal; the moments lower that metal by about 40 meV per Sc atom), fcc Ir and fcc Al.", "Our list of phases has no other structure of this formula, so none was compared."], "structure": {"cell": {"a": 3.172, "c": 15.829}, "sites": [["Sc", "2g", 0, 0, 0.1023], ["Sc", "2g", 0, 0, 0.3068], ["Ir", "1c", 0.5, 0.5, 0], ["Ir", "2h", 0.5, 0.5, 0.2046], ["Ir", "2h", 0.5, 0.5, 0.4096], ["Al", "1b", 0, 0, 0.5]], "relaxed_in": "r²SCAN", "before_relaxation": {"source": "a calculated one from the Alexandria database", "space_group": "P4/mmm", "cell": {"a": 3.11, "c": 16.749}, "sites": [["Sc", "2g", 0, 0, 0.1023], ["Sc", "2g", 0, 0, 0.3068], ["Ir", "1c", 0.5, 0.5, 0], ["Ir", "2h", 0.5, 0.5, 0.2052], ["Ir", "2h", 0.5, 0.5, 0.4117], ["Al", "1b", 0, 0, 0.5]]}}, "values": {"formation_energy_eV_per_atom": -1.088, "energy_above_hull_meV_per_atom": 23, "cohesive_energy_eV_per_atom": 6.62, "band_gap_eV": 0.0, "states_at_fermi_level_per_eV_per_atom": 0.16, "unenhanced_sommerfeld_coefficient_mJ_per_K2_per_mol_of_atoms": 0.38, "density_g_per_cm3": 12.18, "volume_Å3_per_atom": 15.93, "magnetic_order": "none", "formation_energy_with_spin_orbit_eV_per_atom": -1.068, "band_gap_with_spin_orbit_eV": 0.0, "states_at_fermi_level_with_spin_orbit_per_eV_per_atom": 0.16, "dimensions_of_bonding": 3, "is_polar": false, "nearest_neighbours_Å": {"Ir–Al": 2.66, "Sc–Ir": 2.76}, "neighbours": {"Sc1": "8 Ir at 2.77 Å and 6 Sc (4 at 3.17 and 2 at 3.24 Å)", "Sc2": "8 Ir (4 at 2.76 and 4 at 2.77 Å), 1 Al at 3.06 Å and 5 Sc (4 at 3.17 and 1 at 3.24 Å)", "Ir1": "8 Sc at 2.77 Å and 6 Ir (4 at 3.17 and 2 at 3.24 Å)", "Ir2": "8 Sc (4 at 2.76 and 4 at 2.77 Å) and 6 Ir (4 at 3.17 and 2 at 3.24 Å)", "Ir3": "4 Al at 2.66 Å, 4 Sc at 2.77 Å and 6 Ir (1 at 2.86, 4 at 3.17 and 1 at 3.24 Å)", "Al": "8 Ir at 2.66 Å and 2 Sc at 3.06 Å"}, "shortest_distances_of_other_pairs_Å": {"Al–Al": 3.17}, "lowest_mixture_of_other_formulas": [{"formula": "ScIr", "space_group": "Pm-3m", "share_of_atoms": 0.6, "formation_energy_eV_per_atom": -1.122, "structure_is_from": "the Materials Project"}, {"formula": "ScIr2Al", "space_group": "Fm-3m", "share_of_atoms": 0.4, "formation_energy_eV_per_atom": -1.095, "structure_is_from": "the Materials Project"}], "energy_above_that_mixture_meV_per_atom": 23}, "notes_on_the_results": {"notes": ["The relaxed crystal is itself among the listed phases, one from Alexandria.", "No lower state came from starting with parallel spins.", "It has no gap, as the valence and conduction bands overlap, by at least 0.29 eV.", "With spin–orbit coupling it has no gap, as the valence and conduction bands overlap by at least 0.14 eV. Without it there is none, as they overlap by at least 0.29 eV. The two overlaps come from different k-points, so a change in them needn't all be the coupling's."]}, "run_times": {"relaxation_and_ground_state": ["The learned potential PET-MAD, first guess at the structure, which DFT may not use (10 atoms): 17 s on 4 vCPUs (AMD EPYC).", "Our DFT code, r²SCAN single point, 5 runs (10 atoms): from 10 s (256 k-points, light settings) to 22 s (256 k-points, spin-polarised, light settings) on 4 vCPUs, summing to 89 s.", "Our DFT code, r²SCAN relaxation, 2 runs (10 atoms): 9 s (288 k-points, 6 steps) and 11 s (576 k-points, 4 steps) on 16 vCPUs (AMD EPYC).", "Our DFT code, r²SCAN single point with band energies, 2 runs (10 atoms, 288 k-points): 10 s (bands at 162 k-points) and 13 s (bands at 473 k-points) on 16 vCPUs (AMD EPYC).", "Our DFT code, r²SCAN single point with band energies, 2 runs (10 atoms, 288 k-points): 20 s (bands at 37 k-points) and 22 s (bands at 45 k-points) on 4 vCPUs.", "Our DFT code, r²SCAN single point with density of states (10 atoms, 162 k-points, 1,296-point k-mesh for the density of states): 28 s on 4 vCPUs (Intel Xeon).", "Our DFT code, r²SCAN+SOC single point with density of states (10 atoms, 162 k-points, 1,296-point k-mesh for the density of states): 2.5 min on 16 vCPUs (Intel Xeon).", "Our DFT code, r²SCAN+SOC single point with band energies (10 atoms, 162 k-points, bands at 12 k-points): 13 s on 16 vCPUs (AMD EPYC).", "Together these used 66 vCPU-minutes."]}}